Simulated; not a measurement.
{"formula": "PdCr6S8", "space_group": "R-3", "property": "orbital make-up of the electronic states", "method": {"name": "r²SCAN, with Löwdin's projections of the states", "program": "our DFT code", "known_error": "In our tests on 61 crystals, our DFT code and VASP agreed within 0.05 eV on a centre and 1 point on a share nine times in ten, but another choice of orbitals often changes a share by 10 to 60% of itself, and typically moves a centre by 0.1 eV, or by 0.3 for an early metal's d and 0.7 for a metal's p."}, "notes": ["Our DFT code projects the states on free atoms' orbitals, made orthogonal by Löwdin's method, and our own script averages over energy, so counts and shares are approximate.", "A shell's centre is the mean energy of the middle 80% of its filled states, over all its element's atoms, and its marks are the means around their 10% and 90% points. Its count includes its share of the bonds, so a formally empty shell has one too.", "Energies are from the valence-band top, and states are counted down to −12 eV, or −17 for Cr 3d and S 3p. A shell may have gaps between its marks, so its centre is a mean and needn't be a level. Weight in a distant band can pull a mark far out, and the centre too.", "The shares of the highest filled and the lowest empty state are means over any states that are degenerate with them. Those within 0.3 eV can differ, since a flatter band nearby can outweigh that state.", "The rest of the states lies in shells that aren't named, such as most elements' outer s, or in no orbital, as between the atoms. Most metals' empty p shells aren't projected on, so their neighbours' counts and shares take in part of that weight.", "The remaining notes are on the crystal's structure and ground state.", "r²SCAN can choose the wrong magnetic order, or give one to a crystal that really has none."], "caution": "The crystal's structure or ground state is in some doubt; see the notes after the results.", "structure": {"cell": {"a": 9.531, "c": 10.254}, "sites": [["Pd", "3a", 0, 0, 0], ["Cr", "18f", 0.0167, 0.1865, 0.3801], ["S", "6c", 0, 0, 0.224], ["S", "18f", 0.0369, 0.4018, 0.2598]], "relaxed_in": "r²SCAN", "starting_structure": "a calculated one from the Alexandria database"}, "values": {"filled_shells": {"Pd 4d": {"electrons_per_atom": 9.3, "centre_eV": -1.34, "lower_mark_eV": -3.8, "upper_mark_eV": -0.6}, "Cr 3d": {"electrons_per_atom": 4.9, "centre_eV": -2.88, "lower_mark_eV": -6.2, "upper_mark_eV": -1.2}, "S 3p": {"electrons_per_atom": 4.6, "centre_eV": -4.16, "lower_mark_eV": -6.1, "upper_mark_eV": -1.7}}, "shares_within_0.3_eV_of_the_valence_band_top_percent": {"Pd 4d": 37, "Cr 3d": 26, "S 3p": 21, "the rest": 15}, "shares_within_0.3_eV_of_the_conduction_band_bottom_percent": {"Cr 3d": 72, "S 3p": 18, "Pd 4d": 3, "the rest": 7}, "shares_of_the_highest_filled_state_percent": {"Pd 4d": 34, "S 3p": 27, "Cr 3d": 24, "the rest": 14}, "shares_of_the_lowest_empty_state_percent": {"Cr 3d": 79, "S 3p": 13, "Pd 4d": 2, "the rest": 7}}, "ground_state": {"method": "r²SCAN", "program": "our DFT code", "energy_above_hull_meV_per_atom": 149, "magnetic_order": "antiferromagnetic"}, "notes_on_the_results": {"notes": ["The remaining notes are on the crystal's structure and ground state.", "Calculated moments can open a gap as narrow as this crystal's in one that is really a metal, as r²SCAN's do in TaSe₂, though a real gap may also be wider."]}, "run_times": {"this_property": ["Our DFT code, r²SCAN single point with density of states (15 atoms, 5×5×5 k-mesh, 9×9×9 k-mesh for the density of states, spin-polarised): 89 s on 16 vCPUs (AMD EPYC)."]}}